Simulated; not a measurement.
{"material": "amorphous Hf₅₈Sr₂₉Al₇Zr₆ oxide", "family": "amorphous high-κ oxides", "design": {"base": "Hf", "second": "Al", "second_percent": 7, "third": "Zr", "third_percent": 6, "fourth": "Sr", "fourth_percent": 29, "nitrogen": 0}, "nominal_atomic_percent": {"Al": 2.62, "Hf": 21.68, "O": 62.62, "Sr": 10.84, "Zr": 2.24}, "method": "The learned potential PET-MAD-S 1.6 cooled 6 melts of about 99 atoms (starting temperature 4200 to 4500 K) at 93 to 99 K/ps, with its pressure corrected to DFT's, to 45% of their starting temperature, and then to 300 K in a few ps. r²SCAN+rVV10 then relaxed each glass's atoms and volume at 0 K. Springs kept the hot anions from pairing. So fast a quench leaves more disorder than a real glass has, and the composition may really crystallise or unmix. VASP then calculated the cells in r²SCAN+rVV10 at one k-point, without spin. A learned potential proposes how the ions follow a strain or a field, and directions in which it slides are pinned. That can leave one cell's modulus a fifth too high. The moduli are Voigt's averages, an upper bound. Neighbours are counted within 1.32 times the cation's usual distance to its three nearest anions, and their means are over the cations. The mean bond length averages each kind of bond's median. The formation energy is from the elements' crystals and molecules, with no correction. The electrons' responses are plain r²SCAN's. The spectrum is of independent electrons on a finer mesh, with the empty bands raised by HSE06's shift. Tauc's line is fitted where α is 30,000 to 200,000 per cm, and no gap is given where it ends well below the cells' lowest transitions. The index is at 633 nm, from ε∞ in a finite field, with that spectrum's dispersion.", "check_against_measurements": {"summary": "Against measurements on dense films and bulk glasses of oxides and oxynitrides, this method's mean error, and its root-mean-square error in a change, were: density 1% low and 5% (45 cases); Young's modulus 18% low and 21% (29 cases); index 1% high and 3% (34 cases); dielectric constant κ 3% low and 37% (76 cases); Tauc gap 13% low and 23% (31 cases, and 1 with no value). Over amorphous materials of all sorts, they were 1% high and 2% for 50 bond lengths, and 1% high and 13% for 53 coordination numbers. No formation energy or thermal conductivity was compared.", "properties": {"density": {"bar": "met", "least_change_taken_as_resolved": "12%"}, "Young's modulus": {"bar": "missed, with an error in a change of 21% (23% among films), against a bar of 11% and 64% for predicting no change", "least_change_taken_as_resolved": "26%"}, "refractive index": {"bar": "missed, with an error in a change of 4.1% among films, against a bar of 3.5% and 19% for predicting no change", "least_change_taken_as_resolved": "7%"}, "dielectric constant κ": {"bar": "missed, with an error in a change of 37% (45% among films), against a bar of 15% and 90% for predicting no change", "least_change_taken_as_resolved": "57%"}, "Tauc gap": {"bar": "missed, with an error in a change of 23%, against a bar of 9% and 39% for predicting no change", "least_change_taken_as_resolved": "26%"}, "mean bond length": {"bar": "missed, with an error in a change of 2.7% among films, against a bar of 2% and 22% for predicting no change", "least_change_taken_as_resolved": "4%"}, "mean coordination number": {"bar": "missed, with an error in a change of 13% (15% among films), against a bar of 10% and 69% for predicting no change", "least_change_taken_as_resolved": "17%"}}}, "density_g_per_cm3": {"mean": 7.196, "standard_error": 0.069, "cells": 6}, "youngs_modulus_gpa": {"mean": 102.941, "standard_error": 3.548, "cells": 6}, "refractive_index": {"mean": 1.95, "standard_error": 0.007, "cells": 4}, "static_dielectric_constant": {"mean": 15.654, "standard_error": 0.254, "cells": 4}, "tauc_gap_ev": {"mean": 5.388, "standard_error": 0.08, "cells": 4}, "mean_coordination": {"mean": 6.117, "standard_error": 0.048, "cells": 6}, "mean_bond_length_angstrom": {"mean": 2.227, "standard_error": 0.009, "cells": 6}, "formation_energy_ev_per_atom": {"mean": -3.583, "standard_error": 0.008, "cells": 6}, "neighbours": {"Al": {"O": {"number": 4.25, "median_distance_angstrom": 1.776}}, "Hf": {"O": {"number": 5.969, "median_distance_angstrom": 2.082}}, "O": {"Al": {"number": 0.183, "median_distance_angstrom": 1.776}, "Hf": {"number": 2.07, "median_distance_angstrom": 2.082}, "Sr": {"number": 1.185, "median_distance_angstrom": 2.571}, "Zr": {"number": 0.212, "median_distance_angstrom": 2.114}}, "Sr": {"O": {"number": 6.891, "median_distance_angstrom": 2.571}}, "Zr": {"O": {"number": 6.077, "median_distance_angstrom": 2.114}}}, "spectrum": {"note": "Near and below the gap it includes the defect states that so fast a quench leaves.", "photon_energy_ev": [4.4, 4.9, 5.4, 5.9, 6.4, 6.9, 7.4, 7.9, 8.4], "epsilon_2": [0.0, 0.002, 0.06, 0.303, 1.03, 2.22, 3.436, 4.366, 4.669]}, "notes_on_the_results": {"remarks": ["HSE06's highest filled and lowest empty levels at Γ, which may be a defect's, lie 5.13, 5.00, 4.93, 5.28 eV apart in the cells. It puts the six levels on each side of the gap 1.09 eV further apart, on average, than r²SCAN does.", "Tauc's line is fitted to the cells' mean r²SCAN spectrum of independent electrons, raised by that much, where α is 30,000 to 200,000 cm⁻¹. α first reaches 10,000 cm⁻¹ at 5.50 eV and 100,000 cm⁻¹ at 6.30 eV.", "The cells' own indices are 1.962, 1.930, 1.950, 1.959, and those cells' mean density is 7.192 g/cm³."]}, "run_times": ["melt and quench on the learned potential PET-MAD-S 1.6, 6 runs (99 atoms): 5,068 to 9,404 s each on 4 vCPUs (AMD EPYC).", "r²SCAN+rVV10 relaxation in VASP, 6 runs (99 atoms): 296 to 876 s each on 16 vCPUs (Intel Xeon).", "r²SCAN response to a field in VASP, 4 runs (99 atoms): 1,063 to 2,208 s each on 16 vCPUs (AMD EPYC, Intel Xeon).", "r²SCAN+rVV10 force constants in VASP, 4 runs (99 atoms): 780 to 1,617 s each on 16 vCPUs (AMD EPYC).", "r²SCAN+rVV10 elastic constants in VASP, 6 runs (99 atoms): 918 to 1,954 s each on 16 vCPUs (AMD EPYC, Intel Xeon).", "HSE06 levels in VASP, 4 runs (99 atoms): 208 to 279 s each on 16 vCPUs (AMD EPYC, Intel Xeon).", "r²SCAN optical spectrum in VASP, 4 runs (99 atoms): 511 to 1,032 s each on 16 vCPUs (AMD EPYC, Intel Xeon)."]}